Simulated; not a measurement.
{"material": "amorphous B₄₈N₃₉C₁₃ at 3.109 g/cm³", "nominal_atomic_percent": {"B": 48.0, "C": 13.0, "N": 39.0}, "how_its_cells_were_made": "Learned potentials (NEPs) cooled 6 melts of about 100 atoms (starting temperature 4700 to 5800 K) at 10 to 50 K/ps, at the stated density. Of several coolings of each, the amorphous one of lowest energy was annealed by the learned potential PET-MAD. The amorphous ones were 4 from NEP89. VASP, in r²SCAN+rVV10 without spin, then relaxed each glass's atoms at 0 K. Springs hindered gas molecules from forming while it was hot. The density is an input. So fast a quench leaves far more dangling bonds than a real film has, and the composition may really crystallise or unmix.", "cells": 4, "density": {"method": "It's an input.", "g_per_cm3": 3.11}, "pressure": {"method": "The static pressure at that density, in r²SCAN+rVV10 by our DFT code.", "known_error": "It was within 1.5 GPa of VASP's in 19 films. It depends on the quench, and isn't a prediction of a deposited film's stress.", "caution": "Some of these results are doubtful; see the notes after them.", "gpa": 12.9, "notes_on_the_results": {"caution": ["At this density the quenched network is strongly compressed, so the values below aren't those of a film that is free of stress."]}}, "thermal_conductivity": {"method": "Calculated by the harmonic theory of Allen and Feldman, in r²SCAN+rVV10 without spin, by our plane-wave PAW DFT code. That relaxed each cell's atoms again at its volume, to 0.003 eV/Å, and found its force constants by perturbation theory, at 500 eV and the k-point (¼, ¼, ¼). They were interpolated to 4×4×4 wavevectors, with the long-ranged forces of the Born charges. Those forces are left out in cell 4, where the filled and empty levels at that k-point, which may be a defect's, lie within 0.5 eV, and the levels there are smeared by 0.05 eV. A mode's diffusivity sums its couplings to the others by the heat flux, and we gave that sum's delta function a Gaussian's standard deviation of 2.6 to 2.7 meV, which is four spacings of the lower half of the modes. The modes have Bose–Einstein statistics, and the structure is frozen at every temperature. Anharmonicity, the long free paths of sound waves, any electrons' heat and a film's interfaces are left out.", "known_error": "It failed its check, and can read far too low. For 17 films of silicon nitride, silicon and carbon at room temperature, it gave a median 0.7 of the measured value, and 0.4 to 1.0 for eight in ten. It told them apart no better than one constant does. Hydrogenated silicon came out at a third of the measured value, and a bulk diamond-like carbon at under a tenth. Three carbon films read 0.8 to 1.5 at room temperature, and 0.4 to 0.9 at 100 K.", "numerical_tests": "In tests on ten networks' cells, more k-points moved the value at 300 K by 1% or less, and the Born charges' forces by up to 3%. Twice the atoms raised silicon's by 11%. VASP's force constants, with our own sum, agreed within about 1% in one cell.", "cautions": ["Some of these results are doubtful; see the notes after them."], "at_300_k_w_per_m_k": 2.15, "its_standard_error_over_the_cells": 0.04, "by_cell_at_300_k_w_per_m_k": {"1": 2.11, "2": 2.09, "3": 2.27, "4": 2.13}, "thermal_diffusivity_at_300_k_mm2_per_s": 0.883, "by_temperature_w_per_m_k": {"100 K": 0.459, "150 K": 0.901, "200 K": 1.36, "250 K": 1.79, "300 K": 2.15, "400 K": 2.69, "500 K": 3.05, "600 K": 3.28}, "notes_on_the_results": {"cautions": ["In cells 1 and 3, halving or doubling the Gaussian changes the value at 300 K by 12 to 13%.", "In every cell, halving or doubling the Gaussian changes the value at 100 K by 28 to 43%."]}}, "minimum_thermal_conductivity": {"method": "Cahill and Pohl's formula, for comparison, with the speeds of sound from Voigt's averages of VASP's r²SCAN+rVV10 elastic constants. For those a learned potential proposed how the ions follow a strain.", "known_error": "For 17 films, the value at 300 K was a median 0.75 of the measured one, and 0.55 to 1.5 for eight in ten. It told them apart no better than one constant does.", "longitudinal_and_transverse_speeds_km_per_s": [13.7, 8.33], "at_300_k_w_per_m_k": 1.9, "at_high_temperature_w_per_m_k": 4.8}, "thermodynamics": {"method": "Our harmonic sums over the same r²SCAN+rVV10 modes of our DFT code, at constant volume.", "known_error": "They weren't checked against measurements. They leave out anharmonicity, expansion, the glass transition and the configurational entropy.", "heat_capacity_j_per_g_k": {"100 K": 0.0875, "150 K": 0.23, "200 K": 0.41, "250 K": 0.601, "300 K": 0.783, "400 K": 1.09, "500 K": 1.32, "600 K": 1.49}, "vibrational_entropy_at_300_k_j_per_k_and_mole_of_atoms": 5.12, "zero_point_energy_mev_per_atom": 150.0}, "vibrations": {"method": "Our sums over the same harmonic r²SCAN+rVV10 modes and Allen–Feldman diffusivities of our DFT code, with the cells pooled. A participation ratio is 1 where all atoms share a mode's energy equally.", "known_error": "They weren't checked against measurements. In four cells of various glasses, VASP's wavenumbers agreed within about 5 cm⁻¹ (root mean square). So small a cell describes the lowest band poorly, and overstates a localised mode's participation ratio.", "columns": ["per cent of the modes", "their mean diffusivity in mm²/s", "per cent of the conductivity at 300 K", "their mean participation ratio at Γ", "per cent of the infrared intensity at Γ, by the Born charges of cells 1, 2 and 3"], "by_wavenumber_per_cm": {"0 to 100": [0.1, 7.027, 2.5, null, 0.0], "100 to 200": [1.4, 2.695, 10.8, 0.15, 0.3], "200 to 300": [3.6, 1.452, 13.8, 0.39, 1.3], "300 to 400": [6.1, 1.033, 14.8, 0.48, 1.4], "400 to 500": [8.4, 0.883, 15.0, 0.5, 1.9], "500 to 600": [10.2, 0.813, 14.1, 0.53, 3.6], "600 to 700": [10.7, 0.79, 11.8, 0.53, 4.4], "700 to 800": [10.3, 0.687, 7.9, 0.51, 7.0], "800 to 900": [9.5, 0.514, 4.2, 0.45, 8.9], "900 to 1000": [9.4, 0.392, 2.4, 0.42, 15.3], "1000 to 1100": [9.0, 0.322, 1.4, 0.39, 15.6], "1100 to 1200": [7.8, 0.247, 0.7, 0.33, 12.5], "1200 to 1300": [6.4, 0.202, 0.4, 0.26, 14.5], "1300 to 1400": [3.9, 0.14, 0.1, 0.17, 6.4], "1400 to 1500": [1.9, 0.063, 0.0, 0.08, 3.3], "1500 to 1600": [1.1, 0.04, 0.0, 0.04, 2.9], "1600 to 1700": [0.1, 0.017, 0.0, 0.03, 0.5], "1700 to 1800": [0.1, 0.003, 0.0, 0.02, 0.3]}}, "dielectric_response": {"method": "Perturbation theory in r²SCAN+rVV10 by our DFT code, on a shifted 2×2×2 mesh, with the ions' part from the harmonic modes at Γ. One soft mode can dominate that part in a cell, so these are medians over cells 1, 2 and 3.", "known_error": "These weren't checked against measurements, and defect levels in a quenched cell's gap can inflate them. In 16 cells the electronic constant was a median 7% above that of a method in VASP, and the static one 11%.", "electronic_dielectric_constant": 5.86, "static_dielectric_constant": 10.8, "mean_born_charges_e": {"B": 1.97, "C": -0.76, "N": -2.2}}, "notes_on_the_results": {"remarks": ["2 of the 6 melts ended with crystallites or stacked layers, and are left out."]}, "run_times": ["r²SCAN+rVV10 relaxation, perturbation theory with a field and Allen–Feldman sums in our DFT code, 3 runs (99 to 101 atoms): 343 to 356 s each on 16 vCPUs (AMD EPYC).", "r²SCAN+rVV10 relaxation, perturbation theory and Allen–Feldman sums in our DFT code (101 atoms): 267 s on 16 vCPUs (AMD EPYC)."]}